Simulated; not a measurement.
{"formula": "V2CoPt2", "space_group": "C2/m", "property": "plasma frequency and Fermi velocity", "method": {"name": "r²SCAN", "program": "The DFT code and BoltzTraP2 26.3.1", "known_error": "In our tests on 28 metals, its plasma frequencies missed the measured ones by 13% in the median and were mostly too high, most of all in the magnets Fe and FeSn, at 1.7 and 2.6 times the measured."}, "notes": ["BoltzTraP2 interpolated the bands from 2201 irreducible k-points. The sums over the Fermi surface are at 300 K, without spin–orbit coupling, averaged over magnetic domains. The plasma frequency is Drude's, unscreened. All electrons are taken to have one mean free path λ, which isn't calculated. Correlations that make electrons heavier are left out.", "These are the figures of the magnetic order that is given, and can change much with that order.", "The remaining notes are on the crystal's structure and ground state.", "r²SCAN puts the magnetic metals Cr, Fe and Co too low in energy beside many of their compounds, so one that has been made can seem unstable, most of all where that element is among its competing phases.", "r²SCAN can give a metal moments that are too large, or that the real one lacks, and can choose the wrong order."], "caution": "The crystal's structure or ground state is in some doubt; see the notes after the results.", "values": {"plasma_frequency_eV": 2.53, "rms_fermi_velocity_1e5_m_per_s": 2.18, "resistivity_times_mean_free_path_1e-16_ohm_m2": 19.3, "lowest_plasma_frequency_eV": 2.29, "highest_plasma_frequency_eV": 2.76, "resistivity_times_mean_free_path_along_best_axis_1e-16_ohm_m2": 16.5, "resistivity_times_mean_free_path_along_worst_axis_1e-16_ohm_m2": 22.0}, "structure": {"cell": {"a": 8.532, "b": 3.799, "c": 5.934, "beta": 134.48}, "sites": [["V", "4i", 0.4121, 0, 0.6225], ["Co", "2a", 0, 0, 0], ["Pt", "4i", 0.2045, 0, 0.7949]], "relaxed_in": "r²SCAN", "starting_structure": "a calculated one from the Alexandria database"}, "ground_state": {"method": "r²SCAN", "program": "dft", "energy_above_hull_meV_per_atom": 116, "magnetic_order": "antiferromagnetic"}, "notes_on_the_results": {"notes": ["The plasma frequency is 2.76 eV at 15° from the normal to the ab plane, 2.51 along b and 2.29 at 15° from a, with a root mean square of 2.53. On their own k-mesh, these sums have 0.71 states per eV and atom at the Fermi level.", "The resistivity times λ is 16.5 × 10⁻¹⁶ Ω m² at 9° from the normal to the ab plane, 20.2 along b and 22.0 at 9° from a, with a harmonic mean of 19.3.", "The remaining notes are on the crystal's structure and ground state.", "In its magnetic order, a distortion strains the crystal by up to 0.3% and shifts atoms by up to 0.02 Å, which is averaged out in the structure that is given."]}, "run_times": {"this_property": ["r²SCAN single point with band energies, 9 runs (10 atoms, 672 k-points, spin-polarised): from 29 s (bands at 434 k-points) to 48 s (bands at 320 k-points) on 16 vCPUs (AMD EPYC), summing to 6.4 min.", "BoltzTraP2, band interpolation and Boltzmann transport, 3 runs (10 atoms, 12 bands): from 6 s (304 irreducible k-points) to 25 s (2,201 irreducible k-points) on 4 vCPUs (AMD EPYC), summing to 39 s.", "Together these used 1.8 vCPU-hours."]}}